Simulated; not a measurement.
{"formula": "Y2V2Ge2C", "space_group": "I4/mmm", "property": "electric field gradients and quadrupole couplings", "method": {"name": "r²SCAN", "program": "dft", "known_error": "In our tests on 74 crystals, none a known magnet or with a U, 83 quadrupole couplings lay typically 10% from the measured ones, but small ones can be far off, and in four salts with nearly degenerate d orbitals Fe's Mössbauer splittings were mostly 1.6 to 3 times too large."}, "notes": ["The gradients are for atoms at rest. Vzz is the tensor's principal value of largest size. A coupling is the size of eQVzz/h, for the isotope's tabulated quadrupole moment Q (Stone, IAEA, INDC(NDS)-0833, 2021).", "The remaining notes are on the crystal's structure and ground state.", "r²SCAN can give a metal moments that are too large, or that the real one lacks, and can choose the wrong order."], "caution": "Some of these results are doubtful; see the notes after them.", "structure": {"cell": {"a": 4.083, "c": 14.76}, "sites": [["Y", "4e", 0, 0, 0.1653], ["V", "4c", 0, 0.5, 0], ["Ge", "4e", 0, 0, 0.3774], ["C", "2a", 0, 0, 0]], "relaxed_in": "r²SCAN", "starting_structure": "a calculated one from the Alexandria database"}, "values": {"sites": {"Y": {"Vzz_1e21_V_per_m2": -5.65, "asymmetry": 0.1}, "V": {"Vzz_1e21_V_per_m2": -9.59, "asymmetry": 0.08, "Vzz_axis": "at right angles to c (towards a neighbouring C)", "isotope": "51V", "quadrupole_coupling_size_MHz": 12.1, "highest_NQR_line_MHz": 2.58}, "Ge": {"Vzz_1e21_V_per_m2": -0.91, "asymmetry": 0.06, "isotope": "73Ge", "quadrupole_coupling_size_MHz": 4.31, "highest_NQR_line_MHz": 0.718}, "C": {"Vzz_1e21_V_per_m2": 1.35, "asymmetry": 0.32}}}, "ground_state": {"method": "r²SCAN", "program": "dft", "energy_above_hull_meV_per_atom": 7, "magnetic_order": "antiferromagnetic"}, "notes_on_the_results": {"notes": ["Among the atoms of V, Vzz lies along 2 different directions.", "By Löwdin's projections, V's d orbitals hold 3.81 electrons, and dxy + dx²−y² − (dxz + dyz)/2 − dz² is −0.01, with z along the axis of Vzz. These counts move charge from anions to cations, so they compare only between sites with like neighbours, and to about 0.03 electron. A positive imbalance makes Vzz more positive, but uneven p orbitals, which aren't counted, often outweigh it.", "At Y, Ge and C, a coarser mesh of k-points may change the gradient by up to a quarter, or by 0.04 × 10²¹ V/m² where it is small.", "The gradients are those of the magnetic state, whose order, uneven filling of the orbitals or slight distortion can give a site a gradient or an asymmetry that the structure's symmetry forbids. Where it makes a site's atoms differ, the largest is given. Vzz runs from −0.91 to +0.30 at Ge. An NQR line leaves out the hyperfine field of that order, which would split it.", "The remaining notes are on the crystal's structure and ground state.", "In its magnetic order, a distortion shifts atoms by up to 0.03 Å, which is averaged out in the structure that is given."]}, "run_times": {"this_property": ["r²SCAN single point with electric field gradients, 2 runs (28 atoms, spin-polarised): 74 s (120 k-points) and 2.3 min (245 k-points) on 16 vCPUs (AMD EPYC).", "r²SCAN single point (28 atoms, 200 k-points, spin-polarised): 2.1 min on 16 vCPUs (AMD EPYC).", "Together these used 90 vCPU-minutes."]}}